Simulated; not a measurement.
{"what": "The passage of one Ru atom through monolayer 1T-TiS₂ with two S vacancies, one in each face and as close as they can be.", "series": ["Metals through monolayer 1T-TiS₂ with two S vacancies, one in each face and as close as they can be (the metal changes)", "Ru through openings in monolayer 1T-TiS₂ (the opening changes)", "Ru through sheets with two chalcogen vacancies, one in each face and as close as they can be (the sheet changes)"], "method": "Plane-wave PAW DFT in our DFT code, with a smooth cutoff about 450 eV, Gaussian smearing of 0.05 eV, a dipole correction and a search for lower electronic states at each minimum and top. Structures, and every value that names no other method, are from r²SCAN+rVV10 on a shifted 2×2 k-mesh, at its own lattice constant. The values of HSE06+rVV10, rev-vdW-DF2, RPBE are single points at those structures, and not their own minima or saddles. HSE06's rVV10 has our DFT code's own fitted damping. RPBE has no dispersion. Each value under energies includes the change that r²SCAN+rVV10 gave on a shifted 4×4 k-mesh. The periodic cell is neutral, with one guest, and the sheet free-standing, with no substrate, metal film or field. Energies are static, with no zero-point or thermal terms, and with collinear spin and no spin–orbit coupling.", "search": "The learned potential PET-MAD-S 1.6 proposed the structures: it dropped the atom on up to ten spots of each face (or of one, where they're alike) and put it at 16 random places in the sheet, all within 3.2 Å of the defect's middle, and relaxed 11 ways through, of which 3 had their minima relaxed in DFT. The minima and tops given here were then relaxed in r²SCAN+rVV10, with every atom free and the cell fixed, the tops by a climbing elastic band. The atom was also dropped into the widest channel in r²SCAN+rVV10 itself. The path is the lowest over all those hops, which may be joined through copies by symmetry. Hops that looked far lower than the highest weren't climbed. No path was tried on which the atom stays behind in place of one of the sheet's, so a lower route may exist.", "lab_check": "The barriers are unchecked, as we found no measured one for a metal's passage through a known opening. Against related measurements, mostly on supported sheets or bulk crystals, r²SCAN+rVV10 missed two of our marks. Taking a top under the free atom's energy plus 0.3 eV as passable, it gave 4 of 5 reported outcomes (3 of them inferred with DFT's help), but not the only one that was blocked, Au at bilayer silica. For K on graphene it gave a binding 46% (0.46 eV) stronger, and a height just over 7% lower, than those on graphite, against marks of 25% and 7%. It met our marks on 6 bond lengths in graphene's holes (1.2% off on average; 4 are EXAFS fits of N-doped carbon powders) and on adatoms' sites and magnetism (5 of 6 right, but not Co's site).", "known_errors": "The search can miss a lower path or minimum. A second one, with other random starts and twice the effort, moved 5 of 58 random cases' barriers by over 0.1 eV: one down by 0.4 eV (53%), and four up by 8 to 14%. Another learned potential led DFT to a barrier over 0.1 eV lower in 2 of 27 (by 4 to 5%), and to such a deeper minimum in 1 of 28 (by 7% of its binding). Cells about twice as large moved 10 barriers by 0.05 eV on average (1.5% of their mean, but 45% of the smallest), and their binding energies by up to 7%, though the cases that depend most on the k-mesh weren't among them. In 4 cases VASP, on the same structures, differed by up to 0.02 eV in the barrier (at most 8%) and up to 0.13 eV in the binding energy (29% of that one).", "definitions": "A minimum counts if the guest has pulled none of the sheet's atoms from its place and lies within 4.0 Å of the defect's axis, or else only where no other was found. A landing is the lowest such one that an atom dropped from that side relaxed into, which can lie within the sheet, or at which the proposed paths stopped at over 1.9 Å from the middle on that side, if the way from there has the same top. A barrier is the path's top over that landing, so it leaves out the energy to get away again afterwards. The binding energy is the free atom's and the empty sheet's, less that of the deepest minimum that counts, which needn't lie on the path. A height is over the sheet's middle plane, as that lies about the atom. The solid metal is hcp Ru.", "empty_sheet": {"cell": "Ti16S30", "unstrained_lattice_constant_A": 3.411, "faces_are_alike": true, "widest_straight_channel_radius_to_the_nuclei_A": 2.22, "cell_moment_muB": {"r²SCAN+rVV10": 4.0, "HSE06+rVV10": 4.0, "rev-vdW-DF2": 3.29, "RPBE": 3.78}, "work_function_of_the_upper_face_eV": 5.61, "about": "This is the lowest form that was found from starts near the plain cut. One whose atoms have hopped to other sites could be lower.", "largest_move_as_the_opening_relaxed_A": 0.51}, "free_atom_moment_muB": {"r²SCAN+rVV10": 4.0, "HSE06+rVV10": 4.0, "rev-vdW-DF2": 4.0, "RPBE": 4.0}, "outcome": "In its deepest minimum the guest has opened a bond of the sheet, and pushed one S 1.9 Å from its site. That minimum still counts, as each atom keeps at least half of its bonds.", "energies": {"barrier_from_above_eV": {"r²SCAN+rVV10": 0.85, "HSE06+rVV10": 1.06, "rev-vdW-DF2": 0.75, "RPBE": 0.94}, "top_over_the_free_atom_eV": {"r²SCAN+rVV10": -4.32, "HSE06+rVV10": -3.61, "rev-vdW-DF2": -5.02, "RPBE": -3.71}, "top_over_the_solid_metal_eV": {"r²SCAN+rVV10": 2.35}, "deepest_minimum_over_an_adatom_on_the_perfect_sheet_eV": {"HSE06+rVV10": -0.17, "rev-vdW-DF2": -0.36, "RPBE": -0.25}, "top_over_an_adatom_on_the_perfect_sheet_eV": {"r²SCAN+rVV10": 0.63, "HSE06+rVV10": 0.89, "rev-vdW-DF2": 0.4, "RPBE": 0.69}}, "rates": {"about": "log₁₀ of the passages a second of an atom at the upper landing, by Arrhenius's law with an assumed, and not calculated, attempt frequency of 10¹³ per second. It leaves out getting away on the far side, and the atom's leaving by easier ways.", "at_100_C": {"r²SCAN+rVV10": 1.5, "HSE06+rVV10": -1.3, "rev-vdW-DF2": 2.9, "RPBE": 0.3, "spread_in_decades": 4.2}, "at_400_C": {"r²SCAN+rVV10": 6.6, "HSE06+rVV10": 5.1, "rev-vdW-DF2": 7.4, "RPBE": 6.0, "spread_in_decades": 2.3}}, "landing_from_above": {"height_A": 1.56, "nearest_neighbours_A": {"Ti": [2.32, 2.35, 3.1], "S": [2.42, 2.42, 2.46]}, "guest_hirshfeld_moment_muB": 0.07, "guest_bader_charge_e": -0.06, "sheet_bonds_opened": ["S–Ti from 2.51 to 4.10 Å"], "sheet_bonds_made": ["S–Ti from 4.40 to 2.45 Å"], "largest_move_of_a_sheet_atom_A": 1.89, "cell_moment_muB": {"r²SCAN+rVV10": 2.0, "HSE06+rVV10": 2.0, "rev-vdW-DF2": 1.62, "RPBE": 1.89}, "work_function_of_the_upper_face_eV": 5.49}, "top_of_the_path": {"height_A": 0.21, "nearest_neighbours_A": {"Ti": [2.24, 2.42, 2.55], "S": [2.39, 2.42]}, "guest_hirshfeld_moment_muB": 0.05, "guest_bader_charge_e": -0.31, "sheet_bonds_opened": ["S–Ti from 2.51 to 3.26 Å"], "largest_move_of_a_sheet_atom_A": 0.69, "cell_moment_muB": {"r²SCAN+rVV10": 1.08, "HSE06+rVV10": 2.0, "rev-vdW-DF2": 1.05, "RPBE": 1.09}, "about_the_moments": "On the finer k-mesh r²SCAN+rVV10 gives the cell 1.72 μB, so these moments, and the splitting of any levels, come partly from the coarser one.", "work_function_of_the_upper_face_eV": 5.57, "energy_of_bending_the_sheet_alone_eV": 0.97}, "path": {"about": "From above to below, in r²SCAN+rVV10, without the finer mesh. Energies count from the landing from above, and the images' include the smearing's entropy.", "steps": [{"minimum_eV": 0.0, "height_A": 1.56, "nearest_neighbours_A": {"Ti": [2.32, 2.35, 3.1], "S": [2.42, 2.42, 2.46]}}, {"hop": "climbed", "top_eV": 0.66, "images_height_A": [1.56, 1.52, 1.58, 1.4, 1.14], "images_eV": [0.0, 0.29, 0.34, 0.66, 0.18], "images_cell_moment_muB": [2.0, 1.9, 1.9, 2.0, 4.0]}, {"minimum_eV": 0.18, "height_A": 1.14, "nearest_neighbours_A": {"S": [2.34, 2.4, 2.43], "Ti": [2.37, 2.47, 3.08]}}, {"hop": "climbed", "top_eV": 0.81, "images_height_A": [1.14, 1.08, 0.81, 0.63, 0.77, 0.71], "images_eV": [0.18, 0.66, 0.74, 0.81, 0.44, 0.21], "images_cell_moment_muB": [4.0, 3.9, 1.9, 2.0, 2.0, 2.0]}, {"minimum_eV": 0.22, "height_A": 0.71, "nearest_neighbours_A": {"Ti": [2.26, 2.51, 2.77], "S": [2.29, 2.44]}}, {"hop": "climbed", "top_eV": 0.84, "images_height_A": [0.71, 0.72, 0.64, 0.21, -0.72, -0.68, -0.97], "images_eV": [0.22, 0.62, 0.73, 0.84, 0.23, 0.25, 0.22], "images_cell_moment_muB": [2.0, 2.0, 2.0, 1.1, 2.0, 2.0, 4.0]}, {"minimum_eV": 0.22, "height_A": -0.97, "nearest_neighbours_A": {"S": [2.31, 2.44, 2.49, 2.51], "Ti": [2.33, 2.77, 3.03]}}, {"hop": "climbed", "top_eV": 0.81, "images_height_A": [-0.97, -0.72, -0.77, -0.63, -0.72, -1.08, -1.14], "images_eV": [0.22, 0.23, 0.44, 0.8, 0.77, 0.66, 0.18], "images_cell_moment_muB": [4.0, 2.0, 2.0, 2.0, 2.0, 3.9, 4.0]}, {"minimum_eV": 0.18, "height_A": -1.14, "nearest_neighbours_A": {"S": [2.34, 2.4, 2.43], "Ti": [2.37, 2.47, 3.08]}}, {"hop": "climbed", "top_eV": 0.54, "images_height_A": [-1.14, -1.1, -0.87, -1.15, -1.42, -1.56], "images_eV": [0.18, 0.36, 0.54, 0.33, 0.42, 0.0], "images_cell_moment_muB": [4.0, 4.0, 4.0, 4.0, 4.0, 2.0], "its_dips_relaxed": [{"minimum_eV": 0.27, "height_A": -0.92, "nearest_neighbours_A": {"Ti": [2.38, 2.39, 3.0], "S": [2.44, 2.44, 2.47, 2.5]}}]}, {"minimum_eV": 0.0, "height_A": -1.56, "nearest_neighbours_A": {"Ti": [2.32, 2.35, 3.1], "S": [2.42, 2.42, 2.46]}}], "crosses_this_far_from_the_axis_A": 0.6, "higher_paths_tops_eV": [1.15, 1.15]}, "structures": {"about": "Cartesian positions in Å, from r²SCAN+rVV10, of the guest and of 24 of the sheet's atoms about its way.", "cell": [[13.645, 0.0, 0.0], [-6.822, 11.817, 0.0], [0.0, 0.0, 17.0]], "empty": ["Ti -1.10 1.92 0.00", "Ti -2.64 4.57 0.00", "S -0.89 3.58 1.48", "S -2.65 2.56 -1.48", "Ti 2.64 -4.57 0.00", "Ti 1.10 -1.92 0.00", "S 2.65 -2.56 1.48", "S 0.89 -3.58 -1.48", "Ti 2.85 1.65 -0.14", "S 4.23 0.52 1.38", "S 2.38 -0.47 -1.25", "Ti 0.89 4.48 -0.01", "S 2.57 3.41 1.38", "S 0.79 2.30 -1.25", "Ti 4.32 -1.47 -0.01", "S 4.38 2.52 -1.50", "S -4.38 -2.52 1.50", "Ti -4.32 1.47 0.01", "S -2.38 0.47 1.25", "S -4.23 -0.52 -1.38", "Ti -0.89 -4.48 0.01", "Ti -2.85 -1.65 0.14", "S -0.79 -2.30 1.25", "S -2.57 -3.41 -1.38"], "landing_from_above": ["Ru 0.68 1.63 1.15", "Ti -0.63 2.10 -0.74", "Ti -2.59 4.43 -0.12", "S -0.96 3.46 1.27", "S -2.77 2.55 -1.62", "Ti 2.60 -4.51 0.10", "Ti 0.91 -1.70 0.22", "S 2.59 -2.46 1.56", "S 0.74 -3.45 -1.21", "Ti 2.44 1.50 -0.35", "S 4.09 0.52 1.32", "S 2.36 -0.63 -1.37", "Ti 0.88 4.48 -0.05", "S 2.40 3.31 1.42", "S 1.13 2.77 -2.00", "Ti 4.28 -1.47 -0.02", "S 4.33 2.56 -1.48", "S -4.35 -2.48 1.66", "Ti -4.58 1.67 -0.19", "S -0.85 -0.01 0.24", "S -4.03 -0.50 -1.07", "Ti -0.89 -4.53 0.31", "Ti -2.60 -1.80 0.36", "S -0.82 -2.60 1.74", "S -2.54 -3.45 -1.17"], "top_of_the_path": ["Ru 0.50 0.25 0.21", "Ti -1.04 1.97 -0.51", "Ti -2.63 4.59 -0.20", "S -0.90 3.50 1.19", "S -2.80 2.58 -1.77", "Ti 2.63 -4.56 0.02", "Ti 0.96 -1.94 0.32", "S 2.72 -2.60 1.62", "S 0.79 -3.53 -1.34", "Ti 2.67 1.58 0.11", "S 4.25 0.51 1.52", "S 2.34 -0.50 -1.17", "Ti 0.85 4.50 -0.13", "S 2.47 3.48 1.44", "S 0.99 2.56 -1.52", "Ti 4.21 -1.49 0.08", "S 4.29 2.45 -1.35", "S -4.33 -2.47 1.52", "Ti -4.43 1.60 -0.22", "S -1.71 0.38 1.11", "S -4.12 -0.54 -1.30", "Ti -0.87 -4.50 0.11", "Ti -2.69 -1.66 0.23", "S -0.90 -2.64 1.58", "S -2.52 -3.41 -1.30"]}, "run_times": ["relaxation with r²SCAN+rVV10 in our DFT code (3 atoms): 6 s on 8 vCPUs (AMD EPYC).", "starting structures, relaxed by the learned potential PET-MAD-S 1.6 (46 atoms): 52 s on 4 vCPUs (AMD EPYC).", "r²SCAN+rVV10 relaxations in our DFT code, with searches for lower electronic states, 29 runs (46 to 47 atoms): 158 to 1,254 s each on 16 vCPUs (AMD EPYC).", "a search for resting places and paths, by the learned potential PET-MAD-S 1.6 (47 atoms): 966 s on 8 vCPUs (AMD EPYC).", "r²SCAN+rVV10 climbing elastic band in our DFT code, with a search for lower electronic states at its top, 10 runs (47 atoms): 1,002 to 7,263 s each on 16 vCPUs (AMD EPYC, Intel Xeon).", "single points in our DFT code, with searches for lower electronic states, by r²SCAN+rVV10, rev-vdW-DF2, RPBE, 4 runs (1 to 47 atoms): 30 to 629 s each on 16 vCPUs (AMD EPYC, Intel Xeon).", "HSE06+rVV10 single point in our DFT code, started from r²SCAN+rVV10's, with searches for lower electronic states, 4 runs (1 to 47 atoms): 26 to 87 s each on one H200.", "single points in our DFT code, with searches for lower electronic states, by r²SCAN+rVV10 (46 atoms): 256 s on 16 vCPUs (AMD EPYC).", "r²SCAN+rVV10 relaxation of the solid metal in our DFT code (2 atoms): 10 s on 8 vCPUs (AMD EPYC)."]}